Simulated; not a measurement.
{"material": "KTaO₃/LaAl₀.₂₅Y₀.₇₅O₃ on PrScO₃(001)", "family": "junctions of perovskite oxides", "design": {"substrate": "PrScO3", "face": "001", "first": "KTaO3", "second": "LaAl0.25Y0.75O3"}, "junction": "KTaO₃/LaAl₀.₂₅Y₀.₇₅O₃ on PrScO₃(001)", "structure": "perovskite", "substrate": "PrScO₃", "face": "(001)", "method": {"program": "dft", "version": "0.2.0 for most permittivities and relaxations of superlattices", "settings": "PAW at 520 eV. Each layer is relaxed in r²SCAN as a strained bulk crystal. Its band edges are those of a dielectric-dependent hybrid, which is PBE0 with its share of exact exchange set once to the inverse of the layer's electronic permittivity in r²SCAN. r²SCAN adds the shifts from a finer k-mesh and from spin–orbit coupling. The potentials at the atoms of an r²SCAN superlattice line up the two layers, whose middles are held while the interfaces relax, and the barriers are the mean of its two interfaces'."}, "check_against_measurements": {"summary": "The barrier for holes was compared with five measured junctions (Schafranek et al., 2011; Treske et al., 2015; Baniecki et al., 2017; Kim et al., 2019; Hoffmann et al., 2026), which are too few for a verdict. Two of the five are photoemission values that their authors think 0.3 and 0.4 eV too small, and two more junctions were left out since laboratories disagree. Its mean error was 0.58 eV in a value, more than the measured values' mean size of 0.34 eV, and 0.43 eV in a change between two junctions, which beats predicting no change (0.73 eV) only through one of the five. Two barriers calculated as 1.1 eV were measured as 0.16 and 0.30 eV, and one calculated as −0.54 eV as 0.15 eV. HSE06, which hadn't been chosen beforehand, did better on the same five, with 0.37 eV in a value and 0.16 eV in a change. The barrier for electrons did worse than predicting no change, with a mean error of 1.2 eV on six junctions, whose values were derived from valence offsets and gaps, or from tunnelling fits that their authors call underestimates (Kim et al., 2017 and 2019; Cho et al., 2021). Alloys and the gaps are unchecked.", "properties": {"barrier for holes": {"bar": "missed, with too few cases, an error in a change of 0.43 eV, against a bar of 0.35 and 0.73 for predicting no change, and an error in a value of 0.58 eV, against a bar of 0.17", "least_change_taken_as_resolved": "0.75 eV"}}, "failed": {"barrier for electrons": "an error in a change of 0.83 eV, against a bar of 0.13 and 0.27 for predicting no change"}}, "warnings": "An alloy is one small ordered cell, the interfaces are undoped, and the atoms don't vibrate. Whether a layer could be grown, or would relax its strain, separate or take another structure, is untested. Each bulk layer keeps a centre of inversion, so a ferroelectric is calculated unpolarised. The superlattice's free planes can polarise. In five junctions with a titanate, barring their moves in the plane changed the r²SCAN line-up by up to 0.05 eV. Relaxed in the DFT code's r²SCAN, eleven alloys' lattice constants lay from 0.1% below to 0.8% above the interpolated ones, so an alloy's strains can be out by that much. Two B cations in equal amounts are in rock-salt order, whose gap may be far from a random alloy's. The layers share an AO plane at one interface and a BO₂ plane at the other, and the barriers are the mean of the two. Those planes leave no charge even where the cations' valences differ, so any electron gas is left out.", "definitions": "The barrier for electrons is the second layer's conduction edge less the first's, and that for holes is the first's valence edge less the second's. Of the four methods, the last is the result, and the only one that the check against measurements speaks of. The substrate only sets the lattice in the plane. Strain is positive under tension, against a lattice that in an alloy is interpolated linearly between calculated ones.", "barriers_from_the_first_layer_into_the_second_eV": {"r²SCAN": {"electrons": 2.359, "holes": -0.102}, "HSE06": {"electrons": 2.632, "holes": -0.06}, "dielectric-dependent hybrid": {"electrons": 2.717, "holes": 0.124}, "that hybrid with spin–orbit coupling": {"electrons": 2.867, "holes": 0.117}}, "calculated_alignment": "straddling (type I)", "layers": [{"material": "KTaO₃", "is_an_ordered_model_of_an_alloy": false, "strains_along_the_cell_vectors_in_the_plane_percent": [1.15, 1.15], "principal_strains_in_the_plane_percent": [1.15, 1.15], "strain_along_the_growth_percent": -0.4, "mean_bonds_A": {"Ta–O": 2.008}, "mean_B_O_B_angles_degrees": {"in the plane": 180.0, "across the plane": 180.0}, "electronic_permittivity_r2scan": 4.95, "share_of_exact_exchange": 0.202, "orbitals_of_the_edges_r2scan": {"valence": {"O 2p": 1.0}, "conduction": {"Ta 5d": 1.0}}, "gap_eV": {"r²SCAN": 2.543, "HSE06": 3.49, "dielectric-dependent hybrid": 3.816, "that hybrid with spin–orbit coupling": 3.677}, "structure_before_relaxing_A": {"symbols": ["O", "O", "O", "O", "O", "O", "O", "O", "O", "O", "O", "O", "Ta", "Ta", "Ta", "Ta", "K", "K", "K", "K"], "cell": [[5.708, 0.0, 0.0], [0.0, 5.708, 0.0], [0.0, 0.0, 7.925352]], "positions": [[1.2843, 1.5697, -0.198144], [4.1383, 1.2843, 0.198144], [1.5697, 4.4237, -0.198144], [4.4237, 4.1383, 0.198144], [0.285385, 0.0, 1.981338], [2.568615, 2.854, 1.981338], [1.2843, 1.5697, 4.16082], [4.1383, 1.2843, 3.764532], [1.5697, 4.4237, 4.16082], [4.4237, 4.1383, 3.764532], [-0.285385, 0.0, 5.944014], [3.139385, 2.854, 5.944014], [0.0, 0.0, 0.0], [2.854, 2.854, 0.0], [0.0, 0.0, 3.962676], [2.854, 2.854, 3.962676], [2.854, 0.0, 1.981338], [0.0, 2.854, 1.981338], [2.854, 0.0, 5.944014], [0.0, 2.854, 5.944014]]}, "structure_after_relaxing_A": {"symbols": ["O", "O", "O", "O", "O", "O", "O", "O", "O", "O", "O", "O", "Ta", "Ta", "Ta", "Ta", "K", "K", "K", "K"], "cell": [[5.708, 0.0, 0.0], [0.0, 5.708, 0.0], [0.0, 0.0, 7.948226]], "positions": [[1.426995, 1.426994, 7.948016], [4.280995, 1.427006, 0.00021], [1.427005, 4.280994, 7.948016], [4.281005, 4.281006, 0.00021], [0.000312, 1.4e-05, 1.987057], [2.853688, 2.854014, 1.987057], [1.426995, 1.426994, 3.974323], [4.280995, 1.427006, 3.973903], [1.427005, 4.280994, 3.974323], [4.281005, 4.281006, 3.973903], [5.707688, -1.4e-05, 5.96117], [2.854312, 2.853986, 5.96117], [-0.0, -0.0, 0.0], [2.854, 2.854, 0.0], [-0.0, -0.0, 3.974113], [2.854, 2.854, 3.974113], [2.854032, -8.9e-05, 1.987057], [-3.2e-05, 2.853911, 1.987057], [2.853968, 8.9e-05, 5.96117], [3.2e-05, 2.854089, 5.96117]]}}, {"material": "LaAl₀.₂₅Y₀.₇₅O₃", "is_an_ordered_model_of_an_alloy": true, "strains_along_the_cell_vectors_in_the_plane_percent": [-2.28, -2.28], "principal_strains_in_the_plane_percent": [-2.28, -2.28], "strain_along_the_growth_percent": 4.14, "mean_bonds_A": {"Al–O": 1.985, "Y–O": 2.233}, "mean_B_O_B_angles_degrees": {"in the plane": 143.5, "across the plane": 145.6}, "electronic_permittivity_r2scan": 4.3, "share_of_exact_exchange": 0.233, "orbitals_of_the_edges_r2scan": {"valence": {"O 2p": 0.932, "Y 4p": 0.011, "La 5p": 0.018, "La 5d": 0.017, "La 4f": 0.011}, "conduction": {"O 2s": 0.009, "O 2p": 0.064, "Al 3p": 0.006, "Y 4d": 0.295, "La 5d": 0.239, "La 4f": 0.384}}, "gap_eV": {"r²SCAN": 4.8, "HSE06": 6.062, "dielectric-dependent hybrid": 6.657, "that hybrid with spin–orbit coupling": 6.661}, "structure_before_relaxing_A": {"symbols": ["O", "O", "O", "O", "O", "O", "O", "O", "O", "O", "O", "O", "Al", "Y", "Y", "Y", "La", "La", "La", "La"], "cell": [[5.708, 0.0, 0.0], [0.0, 5.708, 0.0], [0.0, 0.0, 8.374946]], "positions": [[1.2843, 1.5697, -0.209384], [4.1383, 1.2843, 0.209384], [1.5697, 4.4237, -0.209384], [4.4237, 4.1383, 0.209384], [0.285385, 0.0, 2.093736], [2.568615, 2.854, 2.093736], [1.2843, 1.5697, 4.396857], [4.1383, 1.2843, 3.978088], [1.5697, 4.4237, 4.396857], [4.4237, 4.1383, 3.978088], [-0.285385, 0.0, 6.281209], [3.139385, 2.854, 6.281209], [0.0, 0.0, 0.0], [2.854, 2.854, 0.0], [0.0, 0.0, 4.187473], [2.854, 2.854, 4.187473], [2.854, 0.0, 2.093736], [0.0, 2.854, 2.093736], [2.854, 0.0, 6.281209], [0.0, 2.854, 6.281209]]}, "structure_after_relaxing_A": {"symbols": ["O", "O", "O", "O", "O", "O", "O", "O", "O", "O", "O", "O", "Al", "Y", "Y", "Y", "La", "La", "La", "La"], "cell": [[5.708, 0.0, 0.0], [0.0, 5.708, 0.0], [0.088915, -0.039115, 8.601917]], "positions": [[1.178411, 1.501902, 8.186709], [4.209069, 1.114875, 0.412258], [1.587846, 4.55401, 8.189659], [4.618503, 4.166983, 0.415208], [0.645249, 0.199472, 1.99724], [2.246012, 3.067518, 2.1318], [1.151162, 1.721539, 4.986587], [4.004774, 1.089489, 3.598261], [1.792141, 4.579396, 5.003656], [4.645753, 3.947346, 3.615331], [5.151666, -0.238587, 6.604677], [3.550903, 2.601367, 6.470117], [-0.0, -0.0, -0.0], [2.854, 2.854, 0.0], [0.044457, -0.019558, 4.300959], [2.898457, 2.834442, 4.300959], [2.984159, -0.224345, 2.013704], [-0.055215, 2.588344, 1.999169], [2.812756, 0.185229, 6.588213], [0.14413, 3.08054, 6.602748]]}}], "superlattice": {"thicknesses_A": {"KTaO₃": 21.9, "LaAl₀.₂₅Y₀.₇₅O₃": 28.0}, "atoms_held": [1, 3, 6, 8, 11, 14, 17, 20, 23, 26, 29, 31, 34, 36, 39, 42, 45, 48, 51, 53, 56, 59, 63, 66, 70, 73, 76, 79, 82, 85, 89, 92, 95, 98, 102, 105, 108, 111, 115, 118], "structure_before_relaxing_A": {"symbols": ["O", "O", "O", "O", "O", "O", "O", "O", "O", "O", "O", "O", "O", "O", "O", "O", "O", "O", "O", "O", "O", "O", "O", "O", "O", "O", "O", "O", "O", "O", "O", "O", "O", "Ta", "Ta", "Ta", "Ta", "Ta", "Ta", "Ta", "Ta", "Ta", "Ta", "Ta", "K", "K", "K", "K", "K", "K", "K", "K", "K", "K", "K", "O", "O", "O", "O", "O", "O", "O", "O", "O", "O", "O", "O", "O", "O", "O", "O", "O", "O", "O", "O", "O", "O", "O", "O", "O", "O", "O", "O", "O", "O", "O", "O", "O", "O", "O", "O", "O", "O", "O", "Al", "Al", "Al", "Y", "Y", "Y", "Y", "Y", "Y", "Y", "Y", "Y", "Y", "La", "La", "La", "La", "La", "La", "La", "La", "La", "La", "La", "La", "La"], "cell": [[5.708, 0.0, 0.0], [0.0, 5.708, 0.0], [0.288974, -0.127124, 49.813852]], "positions": [[1.715969, 1.29987, 49.813642], [1.426995, 1.426994, 7.948016], [1.426995, 1.426994, 15.896242], [4.280995, 1.427006, 7.948436], [4.280995, 1.427006, 15.896662], [1.715979, 4.15387, 49.813642], [1.427005, 4.280994, 7.948016], [1.427005, 4.280994, 15.896242], [4.281005, 4.281006, 7.948436], [4.281005, 4.281006, 15.896662], [5.708312, 1.4e-05, 1.987057], [5.708312, 1.4e-05, 9.935283], [5.708312, 1.4e-05, 17.883509], [2.853688, 2.854014, 1.987057], [2.853688, 2.854014, 9.935283], [2.853688, 2.854014, 17.883509], [1.426995, 1.426994, 3.974323], [1.426995, 1.426994, 11.922549], [1.426995, 1.426994, 19.870775], [4.280995, 1.427006, 3.973903], [4.280995, 1.427006, 11.922129], [4.280995, 1.427006, 19.870355], [1.427005, 4.280994, 3.974323], [1.427005, 4.280994, 11.922549], [1.427005, 4.280994, 19.870775], [4.281005, 4.281006, 3.973903], [4.281005, 4.281006, 11.922129], [4.281005, 4.281006, 19.870355], [5.707688, -1.4e-05, 5.96117], [5.707688, -1.4e-05, 13.909396], [2.854312, 2.853986, 5.96117], [2.854312, 2.853986, 13.909396], [2.854312, 2.853986, 21.857622], [0.0, 0.0, -0.0], [5.708, 0.0, 7.948226], [5.708, 0.0, 15.896452], [2.854, 2.854, 7.948226], [2.854, 2.854, 15.896452], [5.708, 0.0, 3.974113], [5.708, 0.0, 11.922339], [5.708, 0.0, 19.870565], [2.854, 2.854, 3.974113], [2.854, 2.854, 11.922339], [2.854, 2.854, 19.870565], [2.854032, -8.9e-05, 1.987057], [2.854032, -8.9e-05, 9.935283], [2.854032, -8.9e-05, 17.883509], [5.707968, 2.853911, 1.987057], [5.707968, 2.853911, 9.935283], [5.707968, 2.853911, 17.883509], [2.853968, 8.9e-05, 5.96117], [2.853968, 8.9e-05, 13.909396], [5.708032, 2.854089, 5.96117], [5.708032, 2.854089, 13.909396], [5.708032, 2.854089, 21.857622], [1.111725, 1.531238, 23.592893], [1.20064, 1.492123, 32.19481], [1.289555, 1.453008, 40.796727], [4.231298, 1.105096, 24.420359], [4.320213, 1.065981, 33.022276], [4.409128, 1.026866, 41.624193], [4.209069, 1.114875, 0.412258], [1.52116, 4.583346, 23.595843], [1.610075, 4.544231, 32.19776], [1.69899, 4.505116, 40.799677], [4.640732, 4.157204, 24.423309], [4.729647, 4.118089, 33.025226], [4.818562, 4.078974, 41.627143], [4.618503, 4.166983, 0.415208], [0.667478, 0.189693, 26.005341], [0.756393, 0.150578, 34.607258], [0.845308, 0.111463, 43.209175], [2.268241, 3.057739, 26.139901], [2.357156, 3.018624, 34.741818], [2.446071, 2.979509, 43.343735], [1.173391, 1.71176, 28.994688], [1.262306, 1.672645, 37.596605], [1.351221, 1.63353, 46.198522], [4.027003, 1.07971, 27.606362], [4.115918, 1.040595, 36.208279], [4.204833, 1.00148, 44.810196], [1.81437, 4.569617, 29.011757], [1.903285, 4.530502, 37.613674], [1.9922, 4.491387, 46.215591], [4.667982, 3.937567, 27.623432], [4.756897, 3.898452, 36.225349], [4.845812, 3.859337, 44.827266], [5.08498, 5.498749, 22.010861], [5.173895, 5.459634, 30.612778], [5.26281, 5.420519, 39.214695], [5.351725, 5.381404, 47.816612], [3.573132, 2.591588, 30.478218], [3.662047, 2.552473, 39.080135], [3.750962, 2.513358, 47.682052], [5.730229, -0.009779, 24.008101], [5.819144, -0.048894, 32.610018], [5.908059, -0.088009, 41.211935], [2.876229, 2.844221, 24.008101], [2.965144, 2.805106, 32.610018], [3.054059, 2.765991, 41.211935], [2.854, 2.854, -0.0], [5.774686, -0.029337, 28.30906], [5.863601, -0.068452, 36.910977], [5.952516, -0.107567, 45.512894], [2.920686, 2.824663, 28.30906], [3.009601, 2.785548, 36.910977], [3.098516, 2.746433, 45.512894], [3.006388, 5.473876, 26.021805], [3.095303, 5.434761, 34.623722], [3.184218, 5.395646, 43.225639], [5.675014, 2.578565, 26.00727], [5.763929, 2.53945, 34.609187], [5.852844, 2.500335, 43.211104], [2.74607, 0.214565, 21.994397], [2.834985, 0.17545, 30.596314], [2.9239, 0.136335, 39.198231], [3.012815, 0.09722, 47.800148], [5.874359, 3.070761, 30.610849], [0.255274, 3.031646, 39.212766], [0.344189, 2.992531, 47.814683]]}, "structure_after_relaxing_A": {"symbols": ["O", "O", "O", "O", "O", "O", "O", "O", "O", "O", "O", "O", "O", "O", "O", "O", "O", "O", "O", "O", "O", "O", "O", "O", "O", "O", "O", "O", "O", "O", "O", "O", "O", "Ta", "Ta", "Ta", "Ta", "Ta", "Ta", "Ta", "Ta", "Ta", "Ta", "Ta", "K", "K", "K", "K", "K", "K", "K", "K", "K", "K", "K", "O", "O", "O", "O", "O", "O", "O", "O", "O", "O", "O", "O", "O", "O", "O", "O", "O", "O", "O", "O", "O", "O", "O", "O", "O", "O", "O", "O", "O", "O", "O", "O", "O", "O", "O", "O", "O", "O", "O", "Al", "Al", "Al", "Y", "Y", "Y", "Y", "Y", "Y", "Y", "Y", "Y", "Y", "La", "La", "La", "La", "La", "La", "La", "La", "La", "La", "La", "La", "La"], "cell": [[5.708, 0.0, 0.0], [0.0, 5.708, 0.0], [0.288974, -0.127124, 49.813852]], "positions": [[1.367286, 1.414539, 49.270474], [1.426995, 1.426994, 7.948016], [1.392885, 1.420277, 15.884667], [4.280995, 1.427006, 7.948436], [4.245511, 1.434313, 15.922709], [1.803047, 4.460785, 49.231739], [1.427005, 4.280994, 7.948016], [1.397336, 4.27986, 15.876238], [4.281005, 4.281006, 7.948436], [4.241552, 4.267976, 15.918317], [5.829133, 0.030995, 1.917315], [5.708312, 1.4e-05, 9.935283], [5.742082, -0.033704, 17.883392], [2.705327, 2.865865, 2.122745], [2.853688, 2.854014, 9.935283], [2.742396, 2.843864, 17.887693], [1.408677, 1.401577, 4.044025], [1.426995, 1.426994, 11.922549], [1.427707, 1.36929, 20.029614], [4.276659, 1.424662, 3.967383], [4.280995, 1.427006, 11.922129], [4.236819, 1.391284, 19.749669], [1.39724, 4.297, 4.038251], [1.427005, 4.280994, 11.922549], [1.478237, 4.318976, 20.068202], [4.278398, 4.281496, 3.965868], [4.281005, 4.281006, 11.922129], [4.252886, 4.262283, 19.807777], [5.679701, 0.000662, 5.965594], [5.707688, -1.4e-05, 13.909396], [2.844994, 2.857569, 5.993166], [2.854312, 2.853986, 13.909396], [3.060667, 2.683516, 21.768506], [-0.11515, 0.009586, -0.033982], [5.708, 0.0, 7.948226], [5.787827, -0.000295, 15.914111], [2.854, 2.854, 7.948226], [2.920871, 2.855905, 15.88218], [5.809921, -0.007338, 4.005847], [5.708, 0.0, 11.922339], [5.631202, 0.084504, 19.934797], [2.952447, 2.844503, 3.991853], [2.854, 2.854, 11.922339], [2.852585, 2.942807, 19.856258], [2.864615, -0.022248, 2.088058], [2.854032, -8.9e-05, 9.935283], [2.844183, 0.018503, 17.853709], [5.72825, 2.826308, 2.074949], [5.707968, 2.853911, 9.935283], [5.713028, 2.868353, 17.870885], [2.880675, -0.003143, 5.987035], [2.853968, 8.9e-05, 13.909396], [5.731787, 2.851842, 5.987632], [5.708032, 2.854089, 13.909396], [5.74485, 2.937956, 22.021213], [1.362355, 1.387247, 23.723201], [1.20064, 1.492123, 32.19481], [1.284248, 1.453526, 40.779851], [4.389047, 1.155999, 24.336665], [4.320213, 1.065981, 33.022276], [4.390607, 1.022288, 41.587423], [4.001928, 1.021026, 0.000779], [1.652668, 4.609405, 23.651627], [1.610075, 4.544231, 32.19776], [1.691942, 4.502899, 40.782274], [4.695251, 4.242573, 24.413888], [4.729647, 4.118089, 33.025226], [4.807176, 4.076093, 41.601286], [4.69164, 4.018304, 0.008852], [0.69979, 0.157562, 26.045125], [0.756393, 0.150578, 34.607258], [0.811108, 0.098462, 43.130478], [2.325019, 3.085748, 26.11997], [2.357156, 3.018624, 34.741818], [2.445818, 2.981692, 43.290858], [1.229418, 1.70505, 29.00502], [1.262306, 1.672645, 37.596605], [1.349968, 1.628958, 46.074577], [4.076168, 1.114326, 27.56307], [4.115918, 1.040595, 36.208279], [4.168012, 0.963494, 44.762032], [1.81745, 4.557346, 29.03383], [1.903285, 4.530502, 37.613674], [2.022464, 4.525473, 46.045389], [4.706625, 3.952791, 27.608313], [4.756897, 3.898452, 36.225349], [4.915952, 3.785177, 44.840751], [5.380113, 5.701804, 21.809213], [5.179775, 5.467848, 30.611703], [5.26281, 5.420519, 39.214695], [5.400655, 5.425116, 47.651437], [3.595861, 2.597274, 30.476531], [3.662047, 2.552473, 39.080135], [3.702625, 2.537678, 47.584953], [5.910152, -0.014363, 24.190039], [5.819144, -0.048894, 32.610018], [5.892788, -0.089068, 41.179212], [2.935211, 2.854174, 23.989247], [2.965144, 2.805106, 32.610018], [3.051551, 2.766278, 41.17955], [2.838275, 2.903254, -0.030763], [5.799049, -0.009796, 28.313868], [5.863601, -0.068452, 36.910977], [5.962078, -0.109141, 45.387949], [2.955686, 2.845263, 28.295614], [3.009601, 2.785548, 36.910977], [3.094916, 2.751882, 45.435147], [3.074315, 5.52497, 25.955962], [3.095303, 5.434761, 34.623722], [3.147135, 5.398275, 43.171126], [5.732303, 2.643697, 25.974691], [5.763929, 2.53945, 34.609187], [5.854603, 2.500978, 43.159138], [2.722032, 0.164995, 22.02504], [2.840957, 0.183481, 30.598773], [2.9239, 0.136335, 39.198231], [3.016889, 0.140236, 47.656207], [5.893392, 3.078978, 30.601038], [0.255274, 3.031646, 39.212766], [0.296522, 2.984186, 47.651674]]}}, "run_times": ["r²SCAN relaxation of a strained layer in the DFT code, 4 runs (20 atoms): 16 to 48 s each on 16 vCPUs (AMD EPYC).", "r²SCAN bands and permittivity of a strained layer in the DFT code, 2 runs (20 atoms): 43 to 72 s each on 16 vCPUs (AMD EPYC).", "r²SCAN, HSE06, dielectric-dependent hybrid and spin–orbit levels of a strained layer in the DFT code, 2 runs (20 atoms): 104 to 144 s each on 16 vCPUs (AMD EPYC).", "r²SCAN relaxation of the superlattice (120 atoms): 354 s on 16 vCPUs (AMD EPYC)."]}